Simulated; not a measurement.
{"formula": "SrCuO2", "space_group": "P4/mmm", "property": "surface energy and work function", "of": {"face": "(1 0 0)", "termination": "half a plane of CuO, with SrO at 1.96 Å beneath it as cut"}, "method": {"name": "r²SCAN on a slab", "program": "dft", "known_error": "In our r²SCAN tests on four faces of Fe and Ni, work functions were 0.25 to 1.0 eV too low, and Fe's mean surface energy matched measurement; other magnets' are untested."}, "notes": ["Those differ slightly, which adds to the error of any difference between the runs, and can by itself fail a check.", "The slab was started in the crystal's magnetic order, and no other was tried at the face.", "The surface stress is rough: in our test on one face of a metal, it went from 0.8 to 1.9 N/m with the mesh and the thickness.", "The moments are sizes, for each element's outermost atoms, however deep those lie. Each is within a sphere whose radius is about 0.4 of its atom's shortest bond, so a change in that bond at the face changes the value by that alone.", "The cut leaves half of one plane on each side, and a face that ends in a whole plane can have very different values.", "The cut breaks 14.8 Sr–O (2.61 Å) and 7.4 Cu–O (1.95 Å) bonds per nm², for the two new faces together.", "The slab is bare and stoichiometric. A learned potential (PET-OMat) chose its cut and starting positions, from which r²SCAN relaxed it. A reconstruction may have been missed, and no other thickness was tried.", "The remaining notes are on the crystal's structure and ground state.", "Without a U, r²SCAN can turn an insulating oxide or halide with moments into a metal.", "r²SCAN can give a metal moments that are too large, or that the real one lacks, and can choose the wrong order."], "values": {"surface_energy_J_per_m2": 1.05, "work_function_eV": 5.02, "tensile_surface_stress_averaged_over_directions_N_per_m": 2.3, "outer_atoms_move_out_from_slab_middle_A": {"Cu": -0.09, "O": -0.03}, "moment_within_spheres_of_topmost_atoms_μB": {"Cu": 0.31}, "their_moment_within_spheres_in_the_crystal_μB": {"Cu": 0.46}}, "structure": {"cell": {"a": 3.909, "c": 3.445}, "sites": [["Sr", "1a", 0, 0, 0], ["Cu", "1d", 0.5, 0.5, 0.5], ["O", "2e", 0, 0.5, 0.5]], "relaxed_in": "r²SCAN", "starting_structure": "a calculated one from the Open Quantum Materials Database", "slab": {"atoms": 48, "thickness_A": 11.7, "surface_cell": {"a": 7.82, "b": 7.92, "gamma": 119.6}}}, "ground_state": {"method": "r²SCAN", "program": "dft", "energy_above_hull_meV_per_atom": 9, "magnetic_order": "antiferromagnetic"}, "notes_on_the_results": {"notes": ["The remaining notes are on the crystal's structure and ground state.", "The crystal lies 9 meV per atom above another structure of this formula, one from the Materials Project in space group Cmcm."]}, "run_times": {"this_property": ["The learned potential PET-OMat, first guess at the structure, which DFT may not use (16 atoms): 17 s on 4 vCPUs (AMD EPYC).", "The learned potential PET-OMat, screening and relaxations of candidate slabs, 4 runs: from 39 s (at most 96 atoms, 1 face) to 4.4 min (at most 96 atoms, 8 faces) on 16 vCPUs (AMD EPYC), summing to 8.0 min.", "r²SCAN relaxation in a fixed cell (48 atoms, 25 k-points, spin-polarised, cell with vacuum, 5 steps): 14 min on 16 vCPUs (Intel Xeon).", "r²SCAN relaxation in a fixed cell, 4 runs (spin-polarised, cell with vacuum): from 43 s (32 atoms, 49 k-points, 5 steps) to 3.1 min (64 atoms, 25 k-points, 6 steps) on 16 vCPUs (AMD EPYC), summing to 5.7 min.", "r²SCAN single point (48 atoms, 49 k-points, spin-polarised, cell with vacuum): 4.2 min on 16 vCPUs (AMD EPYC).", "r²SCAN single point, 6 runs (spin-polarised): from 27 s (16 atoms, 10×10×10 k-mesh) to 4.4 min (16 atoms, 1,274 k-points) on 16 vCPUs (AMD EPYC), summing to 11 min.", "Together these used 12 vCPU-hours.", "These runs were for 4 cuts of its faces together."]}}